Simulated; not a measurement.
{"formula": "Ba2MnAs2", "space_group": "Ibam", "property": "magnetocrystalline anisotropy and orbital moments", "method": {"name": "r²SCAN with spin–orbit coupling, in the projected form, by second variation", "program": "dft", "known_error": "On insulators with first-row d³ or high-spin d⁵ ions in our tests, it missed the measured anisotropy by up to 0.35 meV per magnetic atom. On eight of those in the DFT code, second variation missed by up to 0.13 meV, which was half of that crystal's measured value, and gave the wrong sign for one with a tiny anisotropy. r²SCAN has no unique form for spins that can tilt. On 60 random magnets with small cells, in the DFT code but with older PAW data and coarser k-meshes, the spin–orbit part in its multicollinear form, which we trust less, differed from the projected form's by a median of 21%, and had the other sign for 6. In the projected form, second variation came within 10% of self-consistent runs for 56 of the 58 of those that had both."}, "notes": ["The anisotropy is for 0 K, and includes the dipolar energy. We haven't tested the orbital moments against measurements.", "The remaining notes are on the crystal's structure and ground state.", "Without a U, the gap in r²SCAN+rVV10 of a compound with moments on an open d shell can be several times too narrow.", "r²SCAN+rVV10 can choose the wrong magnetic order, or give one to a crystal that really has none."], "values": {"anisotropy_constant_MJ_per_m3": 0.015, "anisotropy_energy_meV_per_magnetic_atom": 0.014, "easy_axis": "[1 −0.10 0]", "hard_axis": "c", "direction_is_clear_of_the_known_error": false, "orbital_moments_μB": {"spins along [1 −0.10 0]": {"Mn": 0.014}, "spins along [0.35 1 0]": {"Mn": 0.013}}}, "structure": {"cell": {"a": 6.999, "b": 13.451, "c": 6.474}, "sites": [["Ba", "8j", 0.1846, 0.3579, 0], ["Mn", "4a", 0, 0, 0.25], ["As", "8j", 0.2025, 0.1069, 0]], "relaxed_in": "r²SCAN+rVV10", "starting_structure": "a calculated one from the Alexandria database"}, "ground_state": {"method": "r²SCAN+rVV10", "program": "dft", "energy_above_hull_meV_per_atom": 0, "magnetic_order": "antiferromagnetic"}, "notes_on_the_results": {"notes": ["In the calculated order, spins are opposed in all of the Mn–Mn pairs at 3.24 Å. The real crystal's pattern can be another.", "Spin–orbit coupling is added to the collinear state by second variation. In r²SCAN the spin moments within atomic spheres are Mn ±4.04 μB. Without spin–orbit coupling, and on a rough k-mesh, the gap is about 1.1 eV.", "The easiest direction comes out as [1 −0.10 0]. Spins along [0.35 1 0] cost 0.0139 meV per magnetic atom more, and along c, the hardest, 0.1746. The barrier between the first two is K = 0.0146 MJ/m³, to within about 0.0001 from the k-points and their smearing. K is less than semilocal functionals usually miss by in an insulator, so which direction is easier isn't settled. The order has less symmetry than the crystal, and this is for the domain whose spins are reversed by the shortest step along [1 −1 1] and kept by that along [111].", "In meV per magnetic atom, the energy along [0.35 1 0] less that along [1 −0.10 0] is made of +0.0141 from spin–orbit coupling in second variation and −0.0002 from the dipolar fields between the atoms (without a sample's shape). Half the change in each element's spin–orbit energy is Ba +0.0113, Mn +0.0046, As −0.0027. That splits what two elements cause together equally between them, and would add up to the first part if second order were exact.", "Orbital moments are means over a site's atoms, projected on orthogonalised (Löwdin) atomic orbitals, in second variation, and positive where parallel to the atom's spin.", "The dipolar part is summed over the spin density of the run without spin–orbit coupling. It leaves out each atom's field on itself, taking an atom to be all the points that lie nearest to it.", "In its projected form, r²SCAN sees the spin density only along the direction that is being tested, so a tilt of the spins away from that direction has no exchange field.", "The finest k-mesh has 240 points, with a smearing of 0.05 eV. The directions are compared by their free energies at that smearing. The PAW data and the cutoff, of 528 eV, are the defaults of the DFT code."]}, "run_times": {"this_property": ["r²SCAN single point (20 atoms, 30 k-points, spin-polarised): 16 s on 8 vCPUs (Intel Xeon).", "NumPy and SciPy, dipolar sum over the spin density: 9 s on 8 vCPUs (Intel Xeon).", "r²SCAN single point with force-theorem magnetic anisotropy, continued from the converged state, 2 runs (20 atoms, 30 k-points, spin-polarised): 70 s and 4.5 min (240-point k-mesh for the non-self-consistent bands) on 8 vCPUs (Intel Xeon).", "Together these used 48 vCPU-minutes."]}}